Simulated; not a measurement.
{"material": "amorphous SiO₂/largely crystalline HfO₂ with an oxide layer of 50% Ce and 50% Mg", "family": "dipole layers between amorphous silica and largely crystalline hafnia", "design": {"dopant": "Ce", "codopant": "Mg", "share": 50}, "added_cations_1e14_per_cm2": {"Ce": 3.63, "Mg": 3.63}, "method": "Learned potentials made this structure. NEP89 quenched the two films, and PET-MAD relaxed them, and then, with every mass set to 25 u, melted the middle of the stack at 5000 K, held it at 3200 K for 4.5 ps, cooled it to 1400 K in 9 ps and then to 100 K, and relaxed it. r²SCAN at 500 eV (PAW, Γ point, dipole correction) then relaxed it for up to 12 steps, towards 0.12 eV/Å. Atoms tagged 0 stayed where the potentials put them, and those tagged 2 moved as one body. The undoped stacks' and crystalline oxides' values were calculated beforehand in the DFT code, with the same PAW files. A threshold shift is the vacuum step of a blank, which is the same stack with a layer of HfO₂, less this stack's.", "check_against_measurements": "This method missed its check: for six elements, differences between mean shifts were 0.32 V off, where 0.25 was allowed and predicting no change gives 0.44. That supports a large change's direction, and not its size. The other quantities are unchecked. No measured shift was compared for Ce.", "limits": "There is no silicon channel, gate metal or fixed charge, and the layer was put at the interface by hand. The potentials have no explicit long-range electrostatics. PET-MAD's energies favour large dipoles more than r²SCAN's do, so it probably exaggerates differences between layers. The slab's free faces can set its gap. The melt's height is fixed by an assumed volume for each oxide, which the added thickness mostly repeats.", "note": "This is one small glass. Its step scatters from glass to glass by 0.6 to 1.2 V, depending on the layer, so only the mean of many is a prediction. A state's shares are as the DFT code divides it among the atoms, and another division would give other shares.", "zero_of_the_shifts": "The blank only adds HfO₂ to HfO₂, which should shift nothing, yet its vacuum step lies 0.26 ± 0.05 V from that of the stack with no layer, for an unknown cause. So the zero of these shifts is unsure by about that much, and those from the blank were mostly more negative than the measured ones.", "threshold_shift_of_all_cells_V": {"mean": -0.422, "standard_error": 0.064, "cells": 125, "mean_from_the_stack_with_no_layer": -0.147}, "r2SCAN": {"vacuum_step_hafnia_less_silica_eV": -0.36, "slab_gap_eV": 1.646, "highest_filled_state_shares": {"O": 0.95, "Si": 0.0, "Hf": 0.04, "Ce": 0.0, "Mg": 0.0}, "lowest_empty_state_shares": {"O": 0.05, "Si": 0.0, "Hf": 0.0, "Ce": 0.95, "Mg": 0.0}, "threshold_shift_V": -1.224, "largest_force_left_eV_per_angstrom": 0.068, "dopants": {"Ce": {"effective_coordination_number": 5.21, "oxygen_bond_angstrom": 2.244, "share_of_its_oxygens_on_Si": 0.11, "share_of_its_oxygens_on_Hf": 0.89}, "Mg": {"effective_coordination_number": 3.96, "oxygen_bond_angstrom": 2.01, "share_of_its_oxygens_on_Si": 0.44, "share_of_its_oxygens_on_Hf": 0.69}}, "Si_O_Si_bridges": 44, "oxygens_on_one_Si": 8, "O_O_bonds": 0}, "structure_from_the_learned_potentials": {"cell_angstrom": [10.5, 10.5, 29.0], "elements": "O O Si O O O O Si O O O Si O O O Si O Si Si O O O O O O O Si O Si Si O O O Si O O Si O Si O Si O O O O Si O O Si O Si O O O O Si O O Si O O Si Si O O Si Si O Si Si O O O Hf O Hf O Hf Hf Hf Hf Hf O O O O O Hf O O O O O O O Hf O Hf O Hf O Hf O O Hf O Hf O Hf O O O Hf O O O O Hf O O O O O Hf O Hf Hf O O O Hf O Hf O O O O Hf O Hf O O O O O Ce Ce O O Ce Mg O O O Mg O O O Mg O Ce O O Mg", "tags": "01110110011110011111010011011001010100000110011000001100011110110000110111122212122222121112121122212221112212111122212212121121121111112222212111111111111111111111", "positions_angstrom": [[8.967, 6.445, 8.368], [0.982, 8.098, 11.438], [2.662, 3.57, 11.821], [5.085, 6.767, 9.868], [9.405, 0.626, 8.254], [7.54, 4.188, 12.024], [9.365, 5.035, 10.52], [9.169, 3.607, 6.499], [5.308, 5.463, 5.54], [7.538, 1.737, 12.783], [4.395, 5.648, 14.413], [6.595, 2.916, 12.185], [5.38, 8.559, 11.565], [7.286, 8.563, 8.132], [1.901, 3.538, 7.781], [1.834, 9.356, 11.023], [8.933, 0.761, 10.85], [2.041, 4.389, 9.154], [9.829, 10.491, 9.725], [2.888, 9.324, 9.781], [4.008, 9.13, 7.621], [3.646, 4.677, 9.263], [6.119, 5.39, 7.973], [0.86, 5.498, 9.041], [5.928, 6.138, 12.28], [5.042, 9.558, 13.882], [3.455, 10.267, 8.616], [2.12, 3.365, 13.315], [6.055, 7.214, 11.059], [6.698, 5.622, 6.421], [3.082, 10.198, 5.459], [0.807, 0.039, 10.406], [2.336, 0.606, 7.792], [4.543, 9.668, 12.379], [7.866, 4.524, 6.074], [10.023, 0.751, 13.401], [9.377, 0.523, 6.627], [7.292, 7.122, 6.065], [1.704, 3.716, 6.178], [3.676, 7.601, 5.325], [1.979, 0.696, 6.197], [2.915, 9.684, 12.243], [3.946, 3.714, 16.161], [3.804, 6.419, 7.505], [4.608, 0.813, 9.139], [5.438, 10.137, 15.345], [5.146, 0.535, 11.776], [8.884, 2.026, 6.175], [8.414, 7.812, 9.042], [9.402, 3.874, 8.084], [4.685, 5.792, 8.696], [0.396, 0.261, 6.05], [1.607, 3.784, 10.602], [3.455, 2.289, 11.183], [2.661, 4.949, 5.615], [9.754, 5.168, 8.989], [0.123, 4.007, 5.817], [8.935, 9.54, 17.971], [9.1, 1.481, 12.309], [6.867, 9.477, 15.793], [7.609, 7.398, 10.49], [7.172, 8.71, 6.498], [9.119, 4.426, 11.98], [5.998, 2.606, 10.696], [8.358, 9.813, 6.129], [4.127, 9.036, 6.004], [3.829, 6.07, 5.922], [2.122, 2.226, 5.622], [4.828, 5.145, 12.951], [4.759, 1.554, 10.599], [5.762, 9.239, 5.832], [9.503, 8.881, 9.55], [2.091, 4.053, 18.141], [8.881, 6.434, 14.901], [0.651, 9.699, 15.983], [3.871, 9.39, 22.14], [0.369, 5.508, 23.62], [2.118, 1.553, 23.243], [2.475, 0.026, 16.256], [7.366, 4.146, 22.15], [5.616, 5.69, 19.457], [2.119, 6.805, 23.248], [9.109, 5.556, 21.668], [7.371, 7.953, 23.675], [9.107, 0.305, 21.657], [0.369, 7.951, 23.671], [3.84, 6.774, 19.638], [0.368, 4.142, 22.145], [5.778, 9.182, 18.297], [3.828, 1.599, 19.849], [3.87, 9.562, 20.042], [5.622, 8.275, 21.859], [8.648, 1.322, 15.735], [2.118, 5.555, 21.665], [0.255, 6.728, 19.412], [5.558, 5.309, 16.1], [7.366, 2.7, 23.673], [7.368, 9.391, 22.14], [9.115, 3.029, 21.856], [9.006, 5.47, 19.526], [9.118, 8.275, 21.856], [0.368, 9.39, 22.142], [7.363, 0.258, 23.614], [3.954, 4.302, 19.925], [9.239, 0.291, 19.509], [2.25, 9.346, 18.078], [9.114, 1.555, 23.242], [5.617, 3.029, 21.859], [2.224, 0.344, 19.538], [5.62, 5.557, 21.666], [5.532, 1.249, 15.352], [2.648, 1.41, 17.658], [4.002, 2.936, 18.324], [7.531, 6.822, 18.988], [3.87, 0.256, 23.613], [2.12, 3.026, 21.854], [0.369, 2.699, 23.666], [0.146, 3.077, 18.151], [5.616, 0.306, 21.655], [3.869, 7.95, 23.671], [7.398, 10.127, 20.1], [2.119, 8.276, 21.856], [9.082, 8.065, 13.798], [5.62, 6.804, 23.253], [4.195, 9.527, 16.237], [7.125, 8.034, 17.362], [5.617, 1.551, 23.243], [0.38, 9.561, 19.967], [5.387, 3.52, 13.166], [0.361, 0.258, 23.613], [5.524, 0.205, 19.557], [9.216, 4.478, 17.814], [2.149, 5.677, 19.443], [5.712, 1.674, 18.167], [7.313, 4.476, 20.088], [0.558, 1.516, 19.388], [7.366, 5.509, 23.63], [9.118, 6.806, 23.252], [3.866, 2.698, 23.672], [3.869, 4.142, 22.147], [2.116, 0.303, 21.66], [7.076, 4.137, 15.535], [3.869, 5.508, 23.622], [5.662, 4.287, 17.946], [0.676, 3.091, 16.095], [9.107, 9.917, 15.217], [7.321, 2.525, 16.88], [2.144, 6.602, 17.537], [9.813, 2.978, 12.236], [0.376, 8.198, 17.86], [9.902, 7.407, 12.142], [3.609, 4.912, 11.928], [2.587, 1.173, 14.709], [9.107, 7.699, 16.463], [3.981, 8.216, 18.24], [8.822, 1.948, 18.422], [5.345, 6.777, 17.529], [9.506, 5.606, 12.992], [4.112, 2.408, 14.615], [6.999, 6.703, 15.645], [1.938, 4.887, 15.902], [0.275, 5.941, 15.425], [0.273, 4.256, 19.968], [0.907, 2.091, 14.228]]}, "structure_after_r2SCAN": {"cell_angstrom": [10.5, 10.5, 29.0], "elements": "O O Si O O O O Si O O O Si O O O Si O Si Si O O O O O O O Si O Si Si O O O Si O O Si O Si O Si O O O O Si O O Si O Si O O O O Si O O Si O O Si Si O O Si Si O Si Si O O O Hf O Hf O Hf Hf Hf Hf Hf O O O O O Hf O O O O O O O Hf O Hf O Hf O Hf O O Hf O Hf O Hf O O O Hf O O O O Hf O O O O O Hf O Hf Hf O O O Hf O Hf O O O O Hf O Hf O O O O O Ce Ce O O Ce Mg O O O Mg O O O Mg O Ce O O Mg", "tags": "01110110011110011111010011011001010100000110011000001100011110110000110111122212122222121112121122212221112212111122212212121121121111112222212111111111111111111111", "positions_angstrom": [[8.967, 6.445, 8.368], [1.027, 8.047, 11.405], [2.644, 3.518, 11.816], [5.071, 6.775, 9.854], [9.405, 0.626, 8.254], [7.584, 4.148, 12.083], [9.341, 5.007, 10.507], [9.169, 3.607, 6.499], [5.308, 5.463, 5.54], [7.562, 1.667, 12.777], [4.455, 5.536, 14.426], [6.64, 2.866, 12.183], [5.423, 8.581, 11.476], [7.286, 8.563, 8.132], [1.901, 3.538, 7.781], [1.854, 9.326, 11.016], [8.89, 0.625, 10.839], [2.042, 4.386, 9.157], [9.839, 10.447, 9.707], [2.898, 9.321, 9.774], [4.008, 9.13, 7.621], [3.647, 4.676, 9.265], [6.119, 5.39, 7.973], [0.86, 5.498, 9.041], [5.899, 6.102, 12.237], [5.153, 9.421, 13.817], [3.455, 10.267, 8.616], [2.083, 3.248, 13.291], [6.062, 7.2, 11.033], [6.698, 5.622, 6.421], [3.082, 10.198, 5.459], [0.81, 0.008, 10.417], [2.336, 0.606, 7.792], [4.577, 9.628, 12.354], [7.866, 4.524, 6.074], [10.047, 0.626, 13.348], [9.377, 0.523, 6.627], [7.292, 7.122, 6.065], [1.704, 3.716, 6.178], [3.676, 7.601, 5.325], [1.979, 0.696, 6.197], [2.946, 9.616, 12.238], [4.084, 3.493, 16.085], [3.804, 6.419, 7.505], [4.608, 0.813, 9.139], [5.589, 9.957, 15.288], [5.118, 0.545, 11.811], [8.884, 2.026, 6.175], [8.414, 7.812, 9.042], [9.402, 3.874, 8.084], [4.685, 5.792, 8.696], [0.396, 0.261, 6.05], [1.596, 3.766, 10.594], [3.463, 2.286, 11.133], [2.661, 4.949, 5.615], [9.754, 5.168, 8.989], [0.123, 4.007, 5.817], [9.076, 9.302, 17.853], [9.107, 1.368, 12.278], [7.008, 9.267, 15.718], [7.608, 7.378, 10.467], [7.172, 8.71, 6.498], [9.169, 4.315, 11.941], [6.044, 2.569, 10.688], [8.358, 9.813, 6.129], [4.127, 9.036, 6.004], [3.829, 6.07, 5.922], [2.122, 2.226, 5.622], [4.837, 5.08, 12.936], [4.78, 1.544, 10.597], [5.762, 9.239, 5.832], [9.549, 8.846, 9.486], [2.235, 3.78, 18.065], [8.974, 6.194, 14.88], [0.792, 9.437, 15.884], [4.021, 9.093, 22.053], [0.52, 5.212, 23.533], [2.268, 1.257, 23.156], [2.601, -0.213, 16.165], [7.517, 3.849, 22.063], [5.767, 5.408, 19.391], [2.27, 6.509, 23.161], [9.26, 5.259, 21.581], [7.522, 7.657, 23.588], [9.257, 0.009, 21.57], [0.519, 7.655, 23.584], [3.978, 6.488, 19.584], [0.519, 3.846, 22.058], [5.913, 8.947, 18.202], [3.964, 1.321, 19.766], [4.024, 9.279, 19.945], [5.772, 7.979, 21.772], [8.811, 1.104, 15.725], [2.268, 5.258, 21.578], [0.402, 6.434, 19.317], [5.687, 5.087, 16.047], [7.517, 2.404, 23.586], [7.519, 9.095, 22.053], [9.266, 2.733, 21.769], [9.143, 5.187, 19.453], [9.268, 7.979, 21.769], [0.518, 9.094, 22.055], [7.514, -0.038, 23.527], [4.11, 4.017, 19.835], [9.385, 0.002, 19.433], [2.398, 9.078, 17.969], [9.265, 1.258, 23.155], [5.767, 2.732, 21.772], [2.37, 0.052, 19.454], [5.77, 5.261, 21.58], [5.705, 1.065, 15.309], [2.784, 1.152, 17.575], [4.15, 2.655, 18.252], [7.701, 6.556, 18.909], [4.021, -0.041, 23.526], [2.271, 2.73, 21.766], [0.519, 2.402, 23.579], [0.302, 2.796, 18.108], [5.766, 0.01, 21.568], [4.02, 7.654, 23.584], [7.547, 9.824, 20.005], [2.269, 7.979, 21.769], [9.16, 7.855, 13.79], [5.771, 6.508, 23.166], [4.343, 9.35, 16.162], [7.262, 7.793, 17.313], [5.767, 1.255, 23.156], [0.526, 9.26, 19.858], [5.404, 3.454, 13.132], [0.511, -0.038, 23.526], [5.679, -0.055, 19.479], [9.337, 4.176, 17.74], [2.3, 5.389, 19.374], [5.876, 1.43, 18.104], [7.456, 4.188, 19.991], [0.704, 1.213, 19.292], [7.516, 5.212, 23.543], [9.268, 6.51, 23.165], [4.016, 2.402, 23.586], [4.019, 3.846, 22.06], [2.266, 0.007, 21.573], [7.225, 3.952, 15.466], [4.019, 5.212, 23.535], [5.811, 4.026, 17.852], [0.81, 2.827, 16.045], [9.228, 9.694, 15.186], [7.502, 2.345, 16.866], [2.282, 6.32, 17.457], [9.822, 2.843, 12.084], [0.536, 7.901, 17.765], [10.066, 7.231, 12.194], [3.574, 4.868, 11.966], [2.722, 0.976, 14.636], [9.228, 7.461, 16.404], [4.129, 7.961, 18.225], [8.957, 1.683, 18.39], [5.489, 6.524, 17.498], [9.673, 5.423, 12.978], [4.273, 2.187, 14.58], [7.102, 6.509, 15.59], [2.054, 4.636, 15.842], [0.362, 5.687, 15.421], [0.416, 3.959, 19.881], [1.006, 1.868, 14.214]]}, "run_times": ["melt and quench of 2 cells with the learned potential PET-MAD, 64 runs (164 atoms): 2,116 to 5,305 s each on 4 vCPUs (AMD EPYC, Intel Xeon).", "r²SCAN relaxation, 128 runs (164 atoms): 418 to 20,547 s each on 16 vCPUs (AMD EPYC, Intel Xeon).", "HSE06 single point, 4 runs (164 atoms): 503 to 865 s each on 16 vCPUs (AMD EPYC, Intel Xeon)."]}